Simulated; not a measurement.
{"formula": "MgIn2CrF6", "space_group": "I4/mmm", "property": "band gap and magnetic moments under pressure", "method": {"name": "r²SCAN+U (U = 1 eV on Cr), from cells of slightly less and more volume with the shape and atoms relaxed, at 0 K", "program": "dft", "known_error": "In our tests of r²SCAN on nine mostly stiff crystals without moments, the gap's dE/d ln V was on average 1.0 eV from the measured one and its dE/dP 7 meV per GPa, though a soft crystal's error per GPa can be many times that, and those tests say nothing of a magnet's slopes."}, "notes": ["The remaining notes are on the crystal's structure and ground state.", "In our tests on five chlorides and bromides, the gap in r²SCAN with a U was up to 1.5 eV too narrow. We have tested no fluoride, whose gap may be several eV too narrow.", "r²SCAN+U can choose the wrong magnetic order, or give one to a crystal that really has none."], "caution": "Some of these results are doubtful; see the notes after them.", "structure": {"cell": {"a": 5.961, "c": 8.019}, "sites": [["Mg", "2a", 0, 0, 0], ["In", "4d", 0, 0.5, 0.25], ["Cr", "2b", 0, 0, 0.5], ["F", "4e", 0, 0, 0.2528], ["F", "8h", 0.2378, 0.2378, 0]], "relaxed_in": "r²SCAN+U (U = 1 eV on Cr)", "starting_structure": "a calculated one from the Alexandria database"}, "values": {"gap_slope_with_pressure_meV_per_GPa": -29.4, "gap_slope_with_log_volume_eV": 2.19, "least_direct_gap_slope_with_log_volume_eV": 2.19, "log_moment_slope_with_log_volume": 0.01, "hydrostatic_bulk_modulus_GPa": 74.6}, "ground_state": {"method": "r²SCAN+U", "program": "dft", "energy_above_hull_meV_per_atom": 124, "band_gap_eV": 1.03, "magnetic_order": "ferromagnetic", "kind_of_order_is_decided_in_this_method": false}, "notes_on_the_results": {"notes": ["With 2% less and more volume (steps of 0.02 in ln V), and the shape and atoms relaxed, in the same magnetic order, the pressure changes by +1.56 and −1.42 GPa, which is a bulk modulus of 74.6 GPa. Each 1% of volume changes a by 0.35% and c by 0.30%.", "The r²SCAN+U gap changes by −44 meV when squeezed and by +44 meV when stretched, so dE/d ln V is 2.19 eV and dE/dP is −29.4 meV per GPa.", "The gap stays direct, so the least direct gap has nearly the same slope.", "The integral of the spin density's size, which is 0.41 μB per atom, changes by −0.02% when squeezed and by +0.02% when stretched, so d ln m/d ln V is 0.01. The net moment doesn't change.", "Its elastic constants didn't settle whether the structure is mechanically stable, and these results are for it with its symmetry kept.", "The remaining notes are on the crystal's structure and ground state.", "The magnetic order is undecided, since the lowest states are too close to rank with confidence.", "The gap depends on the order: in r²SCAN+U and on the same k-points, another state, with opposed spins and no net moment, has a gap that is 0.26 eV wider."]}, "run_times": {"this_property": ["r²SCAN+U relaxation in a fixed cell, 5 runs (10 atoms, 7×7×7 k-mesh, spin-polarised): from 8 s (1 step) to 14 s (3 steps) on 16 vCPUs (AMD EPYC), summing to 59 s.", "r²SCAN+U single point with band energies, 3 runs (10 atoms, 7×7×7 k-mesh, bands at 39 k-points, spin-polarised): 9 to 11 s each on 16 vCPUs (AMD EPYC), summing to 29 s.", "Together these used 23 vCPU-minutes."]}}